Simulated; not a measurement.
{"formula": "RbNi2F6", "space_group": "Fd-3m", "property": "magnetic moments under pressure", "method": {"name": "r²SCAN+U (U = 2.4 eV on Ni), from cells of slightly less and more volume with the shape and atoms relaxed, at 0 K", "program": "dft", "known_error": "In our tests of r²SCAN on three strongly magnetic metals, the net moment's fall with pressure was within 12% of the measured one in two of them, but three times too small in YFe₂, and in 29 crystals whose d ln m/d ln V was 1 or more, another meta-GGA found no magnetic order in half, and typically differed by a factor of two in the rest."}, "notes": ["The remaining notes are on the crystal's structure and ground state.", "r²SCAN+U can choose the wrong magnetic order, or give one to a crystal that really has none."], "caution": "The crystal's structure or ground state is in some doubt; see the notes after the results.", "values": {"log_moment_slope_with_log_volume": 0.25, "hydrostatic_bulk_modulus_GPa": 64.4}, "structure": {"origin_choice": 2, "cell": {"a": 10.067}, "sites": [["Rb", "8a", 0.125, 0.125, 0.125], ["Ni", "16d", 0.5, 0.5, 0.5], ["F", "48f", 0.4288, 0.125, 0.125]], "relaxed_in": "r²SCAN+U (U = 2.4 eV on Ni)", "starting_structure": "a calculated one from the Materials Project"}, "ground_state": {"method": "r²SCAN+U", "program": "dft", "energy_above_hull_meV_per_atom": 21, "magnetic_order": "ferromagnetic"}, "notes_on_the_results": {"notes": ["With 2% less and more volume (steps of 0.02 in ln V), and the shape and atoms relaxed, in the same magnetic order, the pressure changes by +1.34 and −1.23 GPa, which is a bulk modulus of 64.4 GPa.", "The integral of the spin density's size, which is 0.36 μB per atom, changes by −0.49% when squeezed and by +0.52% when stretched, so d ln m/d ln V is 0.25. The net moment doesn't change.", "The remaining notes are on the crystal's structure and ground state.", "The crystal's relaxation began in space group Imma with 18 atoms in the primitive cell, and ended within 0.03 Å of the higher symmetry of space group Fd-3m.", "The gap depends on the magnetic order: on the k-points of the final runs in r²SCAN+U, an order with opposed spins at +19.8 meV per Ni has a gap of about 0.5 eV, where the given order has none.", "The crystal comes out as a metal with its U, which suits insulators: a U favours moments, and an order of charges or orbitals that would open a gap can be missed."]}, "run_times": {"this_property": ["r²SCAN+U relaxation in a fixed cell, 6 runs (18 atoms, 7×7×7 k-mesh, spin-polarised): from 41 s to 57 s (both of those: 3 steps) on 16 vCPUs (AMD EPYC), summing to 4.9 min."]}}